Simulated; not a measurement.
{"formula": "CaMgSi2O6", "space_group": "C2/c", "property": "refractive index and optical absorption", "method": {"name": "r²SCAN by independent particles, moved to HSE06's gap, without excitons, local fields, phonons or spin–orbit coupling", "program": "dft", "known_error": "In our tests on 54 crystals with direct gaps over 1.2 eV, it missed the refractive index measured below the gap by 3% on average, while Abbe numbers were about a quarter too high, and absorption near the edge was often only half the measured."}, "notes": ["The onsets share the error of HSE06's gap. In our tests on 19 crystals other than halides to which it gave over 6 eV, HSE06 missed the measured gap, mostly an edge of absorption, by 0.65 eV on average, and was usually too narrow.", "The remaining notes are on the crystal's structure and ground state.", "A crystal with this formula and space group has been made, but this one began from another, predicted structure, and needn't have the same arrangement of atoms.", "The gap in r²SCAN is typically 20 to 30% too narrow, by our tests."], "caution": "The crystal's structure or ground state is in some doubt; see the notes after the results.", "values": {"refractive_index_at_long_wavelengths": 1.6, "electronic_permittivity": 2.55, "refractive_index_at_589_nm": 1.61, "refractive_index_at_589_nm_by_polarisation": {"at 4° from a": 1.6, "along b": 1.61, "nearly perpendicular to the ab plane": 1.62}, "birefringence_at_long_wavelengths": 0.022, "birefringence_at_589_nm": 0.022, "abbe_number": 72, "onset_of_direct_absorption_at_1_per_μm_eV": 6.98, "onset_above_band_gap_eV": 0.47, "onset_of_direct_absorption_at_10_per_μm_eV": 8.16, "direct_absorption_at_589_nm_per_μm": 0, "efficiency_of_an_ideal_solar_cell_0.5_μm_thick_by_direct_absorption_percent": 0.0}, "measured": ["Measured: refractive index 1.683 (diopside, at 589 nm, mean over optical directions).", "Measured: refractive index 1.685 (diopside, single crystal, at 589 nm, mean of the principal indices).", "Measured: refractive index 1.67 (diopside, at 589 nm, anisotropic crystal).", "Measured: refractive index 1.67 (diopside, at 589 nm, single listed index).", "Measured: refractive index 1.695 (powder, white light).", "Measured: size of the birefringence 0.03 (diopside, single crystal, at 589 nm, natural mineral, gamma minus alpha).", "Measured: size of the birefringence 0.03 (diopside, at 589 nm)."], "structure": {"cell": {"a": 10.012, "b": 9.7, "c": 5.506, "beta": 110.85}, "sites": [["Ca", "4e", 0, 0.107, 0.25], ["Mg", "4e", 0, 0.7601, 0.25], ["Si", "8f", 0.1996, 0.417, 0.1986], ["O", "8f", 0.1142, 0.2751, 0.1115], ["O", "8f", 0.1272, 0.096, 0.6861], ["O", "8f", 0.1547, 0.4883, 0.4313]], "relaxed_in": "r²SCAN", "starting_structure": "a calculated one from the Open Quantum Materials Database"}, "ground_state": {"method": "r²SCAN", "program": "dft", "energy_above_hull_meV_per_atom": 80, "magnetic_order": "none"}, "notes_on_the_results": {"notes": ["Every transition is moved up by 1.13 eV, which makes the least direct gap 6.50 eV, as in HSE06. That is also its band gap.", "The transition across r²SCAN's least direct gap, at Γ, is weak: its Kane energy 2|p|²/m is 0.56 eV, as a mean over polarisations. The first transition at that point whose mean Kane energy is 1 eV or more lies 0.93 eV higher.", "Direct absorption that is under 1 per μm, but can still matter in a thick piece, begins at the least direct gap of 6.50 eV.", "Some polarisation reaches 1 per μm at 6.57 eV, and at 7.42 eV all of them do, a spread of 0.85 eV. The first polarisation lies at 27° from c and the last at 38° from c, 65° apart.", "Up to 14 eV, the mean ε₂, smoothed by 0.1 eV, has a peak of 3.2 at 11.8 eV.", "The remaining notes are on the crystal's structure and ground state.", "The crystal's relaxation moved far from the starting structure.", "The crystal lies 80 meV per atom above another structure of this formula, a measured one (COD 1000007) in space group C2/c too but with its atoms arranged differently."]}, "run_times": {"this_property": ["HSE06 single point with band energies (20 atoms, 24 k-points, bands at 4 k-points): 16 s on 16 vCPUs (AMD EPYC).", "r²SCAN single point with independent-particle optics (20 atoms, 75 k-points, 130 bands, k·p interpolation between the k-points): 58 s on 4 vCPUs (AMD EPYC).", "r²SCAN single point with independent-particle optics (20 atoms, 75 k-points, 1 k-point for the optics, 47 empty bands): 17 s on 4 vCPUs (AMD EPYC).", "Together these used 9.3 vCPU-minutes."]}}